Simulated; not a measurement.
{"formula": "SrCaPd2Sn4", "space_group": "Amm2", "property": "surface energy and work function", "of": {"face": "(0 1 0)", "termination": "SrCaPd2Sn4, with SrCaPd2Sn4 at 2.23 Å beneath it as cut"}, "method": {"name": "r²SCAN on a slab", "program": "dft", "known_error": "In our r²SCAN tests, work functions were 0.2 eV too low on average and up to 0.7 (37 faces of 16 crystals), and five elements' mean surface energies within 21% of measurement; compounds' are untested."}, "notes": ["The surface stress is rough: in our test on one face of a metal, it went from 0.8 to 1.9 N/m with the mesh and the thickness.", "The cut breaks 9.2 Ca–Sn (3.28 to 3.66 Å), 9.2 Pd–Sn (2.77 to 2.80 Å), 9.2 Sr–Sn (3.32 to 3.65 Å), 4.6 Sn–Sn (3.34 Å), 2.3 Ca–Pd (3.46 Å) and 2.3 Sr–Pd (3.45 Å) bonds per nm², for the two new faces together.", "The slab is bare and stoichiometric. A learned potential (PET-OMat) chose its cut and starting positions, from which r²SCAN relaxed it. A reconstruction may have been missed, and no other thickness was tried.", "The values leave out spin–orbit coupling."], "values": {"surface_energy_J_per_m2": 0.84, "work_function_eV": 3.84, "tensile_surface_stress_averaged_over_directions_N_per_m": 1.4, "outer_atoms_move_out_from_slab_middle_A": {"Pd": -0.21, "Ca": -0.24, "Sn": 0.15, "Sr": 0.11}}, "structure": {"cell": {"a": 7.526, "b": 4.461, "c": 11.567}, "sites": [["Sr", "2a", 0, 0, 0], ["Ca", "2b", 0.5, 0, 0.1305], ["Pd", "2a", 0, 0, 0.2721], ["Pd", "2b", 0.5, 0, 0.8593], ["Sn", "4c", 0.2052, 0, 0.7108], ["Sn", "4c", 0.3002, 0, 0.4163]], "relaxed_in": "r²SCAN", "starting_structure": "a calculated one from the Open Quantum Materials Database", "slab": {"atoms": 40, "thickness_A": 11.2, "surface_cell": {"a": 7.53, "b": 11.57, "gamma": 90.0}}}, "ground_state": {"method": "r²SCAN", "program": "dft", "energy_above_hull_meV_per_atom": 12, "magnetic_order": "none"}, "run_times": {"this_property": ["The learned potential PET-OMat, first guess at the structure, which DFT may not use (8 atoms): 7 s on 4 vCPUs (Intel Xeon).", "The learned potential PET-OMat, screening and relaxations of candidate slabs, 3 runs (at most 112 atoms): from 28 s (1 face) to 3.8 min (14 faces) on 16 vCPUs, summing to 4.8 min.", "r²SCAN relaxation in a fixed cell, 6 runs (cell with vacuum): from 57 s (24 atoms, 45 k-points, 5 steps) to 2.1 min (32 atoms, 30 k-points, 5 steps) on 16 vCPUs, summing to 7.8 min.", "r²SCAN single point, 10 runs: from 18 s (8 atoms, 1,200 k-points) to 3.8 min (32 atoms, 63 k-points, cell with vacuum) on 16 vCPUs, summing to 18 min.", "Together these used 8.1 vCPU-hours.", "These runs were for 6 cuts of its faces together."]}}